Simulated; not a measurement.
{"formula": "Nb0.25V0.75As2", "space_group": "C2/m", "property": "random alloy", "of": {"alloy": "Nb1-xVxAs2", "x": 0.75}, "method": {"name": "r²SCAN on a special quasirandom cell of 60 atoms, at 0 K and without the entropy of mixing", "program": "The DFT code, and icet 4.0 for the arrangement", "known_error": "We have no test on such alloys, and in our tests on eight alloys of two metals, the mixing energy missed the measured or fitted one by 17 meV per atom on average, and by 48 in Cu–Au."}, "notes": ["Neither end member was found to have moments, and the cell was calculated without spin.", "The formation energy is relative to bcc Nb, bcc V and black As (not its usual form)."], "structure": {"cell": {"a": 9.129, "b": 3.318, "c": 7.575, "beta": 119.79}, "sites": [[{"Nb": 0.25, "V": 0.75}, "4i", 0.1554, 0, 0.1953], ["As", "4i", 0.1456, 0, 0.5328], ["As", "4i", 0.404, 0, 0.1041]], "relaxed_in": "r²SCAN", "starting_structure": "one between the relaxed NbAs2 and VAs2, both begun in the structure of NbAs2, which is a measured one from the Crystallography Open Database"}, "values": {"mixing_energy_meV_per_atom": 14.9, "interaction_parameter_eV_per_shared_site": 0.238, "formation_energy_eV_per_atom": -0.461, "density_g_per_cm3": 7.05, "volume_Å3_per_atom": 16.59, "volume_above_vegards_law_percent": 0.3}, "ground_state": {"method": "r²SCAN", "program": "dft", "energy_above_hull_meV_per_atom": 20}, "notes_on_the_results": {"notes": ["Among measured and predicted phases the hull is of VAs (Cmcm), NbAs2 (C2/m) and As, and lies 5 meV per atom below the end members in this structure, from which the mixing energy is taken.", "The mixing energy takes the end members on the cell's own k-points, and would be 14.9 meV per atom with them on their usual meshes. In our tests on small cells of metals, the k-points left errors of up to 4 meV per atom in the mixing energy.", "The structure is the supercell's average, in NbAs2's symmetry, and the atoms lie up to 0.08 Å from its sites. A learned potential took the relaxation's first steps, and DFT finished it."]}, "run_times": {"this_property": ["r²SCAN single point, 5 runs (6 atoms): from 8 s (100 k-points, spin-polarised) to 16 s (810 k-points) on 4 vCPUs (AMD EPYC), summing to 52 s.", "r²SCAN relaxation (6 atoms, 180 k-points, 6 steps): 11 s on 4 vCPUs (AMD EPYC).", "r²SCAN relaxation (6 atoms, 384 k-points, 6 steps): 8 s on 16 vCPUs (AMD EPYC).", "r²SCAN single point with band energies, 2 runs (6 atoms, 432 k-points): 8 s (bands at 516 k-points) and 67 s (bands at 1,894 k-points) on 16 vCPUs (AMD EPYC).", "r²SCAN single point with band energies, 2 runs (6 atoms, 432 k-points): 12 s (bands at 30 k-points) and 13 s (bands at 37 k-points) on 4 vCPUs (AMD EPYC).", "The learned potential PET-OMat, first guess at the structure, which DFT may not use (6 atoms): 5 s on 4 vCPUs (AMD EPYC).", "r²SCAN single point, 5 runs (6 atoms): from 6 s (384 k-points, light settings) to 13 s (960 k-points) on 4 vCPUs (AMD EPYC), summing to 44 s.", "r²SCAN single point, 3 runs: from 14 s (6 atoms, 1,000 k-points) to 4.8 min (60 atoms, 100 k-points) on 16 vCPUs, summing to 5.2 min.", "r²SCAN relaxation, 2 runs: 9 s (6 atoms, 400 k-points, 6 steps) and 2.5 min (60 atoms, 48 k-points, 5 steps) on 16 vCPUs.", "r²SCAN single point with band energies, 2 runs (6 atoms, 480 k-points): 10 s (bands at 619 k-points) and 31 s (bands at 2,122 k-points) on 16 vCPUs (Intel Xeon).", "r²SCAN single point with band energies, 2 runs (6 atoms, 480 k-points): 6 s (bands at 9 k-points) and 7 s (bands at 24 k-points) on 4 vCPUs (AMD EPYC).", "The learned potential PET-MAD, relaxations of the shaken end members, with the choice of their supercell, 2 runs: 18 s (60 atoms) and 33 s (120 atoms) on 4 vCPUs (AMD EPYC).", "HSE06 single point with band energies, 2 runs (6 atoms, bands at 6 k-points): 23 s (180 k-points) and 24 s (144 k-points) on 16 vCPUs (Intel Xeon).", "icet and the learned potential PET-MAD, search for a special quasirandom structure, and its relaxation to start DFT from (60 atoms): 23 s on 4 vCPUs (AMD EPYC).", "Together these used 3.1 vCPU-hours.", "Its runs, timed or not, include those on its pure end members."]}}